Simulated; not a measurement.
{"formula": "ZrO2", "space_group": "Pca2_1", "property": "point defect", "of": {"defect": "F on O's site", "site": ["O", "4a", 0.1342, 0.4323, 0.3582]}, "method": {"name": "DD-RSH-CAM supercell at one k-point, with the atoms relaxed from where r²SCAN left them after a search in PBEsol, and corrected for its size, with r²SCAN's changes of energy in a larger supercell of 192 atoms", "program": "VASP 6.6.1, with our DFT code for the band gap and the permittivities, and pydefect 0.10.1 for the correction", "known_error": "Seventeen donors' levels were 0.19 eV from measured ones on average, but the six deeper than 0.1 eV were 0.4 off and the worst 1.7; those tests had no larger supercell and no relaxation in the hybrid."}, "notes": ["Only the nearest neighbours are listed, so longer bonds may be left out. An element's sites are numbered in the order in which the structure lists them.", "The remaining notes are on the crystal's structure and ground state.", "The gap in r²SCAN is typically 20 to 30% too narrow, by our tests."], "values": {"host_band_gap_eV": 6.44, "stable_charges": [1, 0], "further_charges_may_be_stable": true, "transition_levels": [{"charges": "+1/0", "above_valence_band_eV": 5.79, "below_conduction_band_eV": 0.66}], "capture_of_a_carrier": {"charge_before": 0, "captures": "hole", "zero_phonon_line_eV": 5.79, "relaxation_energy_eV": 1.04, "mean_phonon_energy_meV": 67, "huang_rhys_factor": 15.5, "classical_barrier_to_nonradiative_capture_eV": 5.45, "emission_peak_if_radiative_eV": 4.75, "emission_width_at_300_K_eV": 0.67}}, "structure": {"cell": {"a": 5.287, "b": 5.073, "c": 5.098}, "sites": [["Zr", "4a", 0.0306, 0.2336, 0], ["O", "4a", 0.1342, 0.4323, 0.3582], ["O", "4a", 0.2294, 0.9637, 0.7512]], "relaxed_in": "r²SCAN", "starting_structure": "a calculated one from the Materials Project"}, "ground_state": {"method": "r²SCAN", "program": "our DFT code", "energy_above_hull_meV_per_atom": 17, "magnetic_order": "none"}, "notes_on_the_results": {"notes": ["Charges from +1 to −1 were calculated, in a supercell of 96 atoms whose images lie 10.6 Å apart. There, at one mean-value k-point, away from Γ, VASP relaxed 26 defect structures with PBEsol, and then, with r²SCAN, the best at each charge that the defect held. A relaxation stops, often at its first step in the second functional, once it is predicted to gain under 4 meV more in the first or 8 meV in the second, and that gain is counted. One that runs out of steps may have up to 50 meV left. The size correction (after Kumagai and Oba) uses a static permittivity of 22 to 28 by axis. Each of two sites of O had its own search through the charges. The numbers here are for the site O1, on which the defect costs least in r²SCAN, to within 0.05 eV, at a charge of 0.", "VASP then relaxed the perfect cell and two of the defect's structures in DD-RSH-CAM, on the same lattice. The perfect cell's atoms moved by up to 0.06 Å, which gained 0.17 eV, and the defect's structures were given the same moves beforehand. The valence-band top is the perfect cell's highest level, moved by r²SCAN's step from its k-point to the true top. The gap of 6.44 eV is DD-RSH-CAM's by our DFT code on r²SCAN's structure, plus the 0.04 eV by which relaxing widened it at the cell's k-point. DD-RSH-CAM's share of exact exchange falls from 100% at short range to 20% at long range, which is the inverse of the crystal's electronic permittivity, and is half way between at 0.3 Å. Where a band edge is made of d levels whose shell isn't full, DD-RSH-CAM's gap can be far too wide: by 1 to 3 eV in the monoxides from MnO to NiO (Liu et al., 2020, J. Phys.: Condens. Matter 32, 015502). In our tests it is 0.7 eV too wide in TiO₂, whose shell is empty, and in LiCoO₂, whose cobalt has no moment, it is 6.5 eV where HSE06 gives 4.2.", "With r²SCAN, VASP also relaxed the states that are stable or nearly so in a larger supercell, of 192 atoms whose images lie 14.4 Å apart, and corrected them likewise. That changed their energies by 0.00 eV at +1 and −0.01 eV at 0. DD-RSH-CAM wasn't run in that cell, and its energies at those charges are given the same changes.", "As the Fermi level rises through the gap, the defect's charge goes from +1 to 0. (+1/0) lies 5.79 eV above the valence-band top and 0.66 eV below the conduction-band bottom. No negative state was found to be stable in the gap (but no starting structure put a second electron into the first one's distortion).", "Counting from the valence-band top, the study from r²SCAN's energies, in HSE06's gap of 5.5 eV, has (+1/0) at 4.91 eV. That puts (+1/0) 0.58 eV below HSE06's conduction-band bottom. That study's energy at a charge of 0 isn't plain r²SCAN's, whose self-interaction tends to spread a carrier. The trapped electron's energy is taken from its orbital, as calculated in the same structure without that carrier.", "At a charge of +1, it has 3 Zr at 2.15 to 2.33 Å and 1 O at 2.50 Å, where O had 3 Zr at 2.04 to 2.17 Å and 1 O at 2.54 Å. At a charge of 0, with one unpaired electron and 55% of the atoms' spin on one Zr, it has 3 Zr at 2.20 to 2.31 Å and 2 O at 2.49 to 2.64 Å, where O had 3 Zr at 2.04 to 2.17 Å and 2 O at 2.54 to 2.71 Å.", "The defect's own relaxation in DD-RSH-CAM gained 0.01 eV at +1 and 0.04 eV at 0. With self-interaction taken out, the study in r²SCAN traps an electron 0.58 eV from the conduction-band bottom, at a charge of 0. Methods can differ by half an eV or more on such a carrier, even on one structure.", "At a charge of 0 the defect can capture a hole from the valence-band top, which frees 5.79 eV. The atoms then move, by 2.0 amu^½ Å in mass-weighted distance, and give 1.04 eV to phonons, so the emission peaks at 4.75 eV. Of that relaxation, 0.27 eV is the correction for the cell's size, mostly for the ions' polarisation beyond it. The motion and its forces are only those within the cell. By the forces that set off that motion, the phonons' mean energy is 67 meV, and so the Huang–Rhys factor is 16. That makes the band 0.62 eV wide at half its height in the cold, and 0.67 eV at 300 K. The two states' parabolas cross 5.5 eV up, which is the classical barrier to capture without light. Any error in DD-RSH-CAM's gap passes into these energies. Stiff modes rule the phonons' mean energy, so the Huang–Rhys factor is a lower bound. This hybrid's light wasn't checked against measurement.", "The levels on the other site are only for information, and are from r²SCAN's energies in the first supercell, counted from HSE06's valence-band top. On O2 it costs 0.41 eV more in mid-gap, and has (+1/−1) at 4.95 eV.", "The remaining notes are on the crystal's structure and ground state.", "The crystal lies 17 meV per atom above another structure of this formula, a measured one (COD 2300296) in space group P2_1/c."]}, "run_times": {"this_property": ["Our DFT code, r²SCAN DFPT permittivity and Born charges with their ground state (12 atoms, 72 k-points, further k-points of its own for the field's response): 13 s on 16 vCPUs (Intel Xeon).", "Our DFT code, RPA@r²SCAN dielectric matrix at one q-point with its ground state (12 atoms, 4 k-points, 1,227 empty bands, 150 eV screening cutoff): 19 s on 16 vCPUs (AMD EPYC).", "Our DFT code, DD-RSH-CAM single point (12 atoms, 36 k-points): 30 s on 16 vCPUs (Intel Xeon).", "Our DFT code, DD-RSH-CAM's screened stand-in single point with band energies (12 atoms, 36 k-points, bands at 8 k-points): 47 s on 16 vCPUs (Intel Xeon).", "Our DFT code, r²SCAN single point (12 atoms, 72 k-points): 4 s on 4 vCPUs (AMD EPYC).", "Our DFT code, HSE06 single point with band energies (12 atoms, 36 k-points, bands at 8 k-points): 55 s on 16 vCPUs (Intel Xeon).", "Our DFT code, r²SCAN single point with band energies (12 atoms, 128 k-points, bands at 4 k-points): 6 s on 4 vCPUs (AMD EPYC).", "Our DFT code, r²SCAN DFPT Γ-point phonons, permittivity and Born charges with their ground state (12 atoms, 72 k-points, further k-points of its own for the field's response): 13 s on 16 vCPUs (AMD EPYC).", "pydefect, finite-size charge corrections, 41 runs: 2 to 6 s each on 4 vCPUs (AMD EPYC), summing to 1.8 min.", "Its runs, timed or not, include those on the perfect crystal, and the semilocal search for the defect's structures."]}}